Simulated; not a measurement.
{"formula": "Ba4MgSi2N6", "space_group": "Fddd", "property": "elastic stiffness", "method": {"name": "r²SCAN, from the stresses under strains of about 1% with the atoms relaxed, at 0 K", "program": "dft", "known_error": "In our tests of r²SCAN on semiconductors and insulators without moments, the bulk modulus was typically 6% from the measured one (167 crystals), and the shear modulus 4%, mostly too high (57)."}, "notes": ["The constants are the independent ones, in Voigt's notation, with x along a and y in the plane of a and b.", "The first three moduli are a polycrystal's, as Hill's means of Reuss's and Voigt's bounds, and they give the sound speeds and the Debye temperature. The hydrostatic bulk modulus is a single crystal's, in the limit of zero pressure. The minimum conductivity is Cahill's estimate of what vibrations alone would carry in the same solid fully disordered, at high temperature, and isn't the crystal's.", "An elastically stable crystal can still have unstable vibrations.", "The remaining notes are on the crystal's structure and ground state.", "The gap in r²SCAN is typically 20 to 30% too narrow, by our tests."], "caution": "Some of these results are doubtful; see the notes after them.", "values": {"bulk_modulus_GPa": 80.9, "shear_modulus_GPa": 31.2, "young_modulus_GPa": 83.0, "poisson_ratio": 0.33, "elastically_stable": true, "elastic_constants_GPa": {"C11": 218, "C12": 31.2, "C13": 30.4, "C22": 119, "C23": 60.3, "C33": 158, "C44": 20.2, "C55": 17.1, "C66": 21.2}, "density_g_per_cm3": 5.18, "hydrostatic_bulk_modulus_GPa": 79.7, "bulk_modulus_bounds_GPa": [79.7, 82.1], "shear_modulus_bounds_GPa": [25.9, 36.6], "universal_anisotropy_index": 2.1, "bulk_over_shear_modulus": 2.59, "young_moduli_along_x_y_z_GPa": [208, 94.2, 126], "linear_compressibilities_along_x_y_z_per_TPa": [3.27, 5.76, 3.51], "longitudinal_sound_speed_km_per_s": 4.86, "transverse_sound_speed_km_per_s": 2.45, "mean_sound_speed_km_per_s": 2.75, "debye_temperature_K": 315, "minimum_lattice_thermal_conductivity_W_per_m_K": 0.8}, "structure": {"origin_choice": 2, "cell": {"a": 7.89, "b": 11.363, "c": 20.414}, "sites": [["Ba", "16g", 0.125, 0.125, 0.2938], ["Ba", "16g", 0.125, 0.125, 0.4749], ["Mg", "8a", 0.125, 0.125, 0.125], ["Si", "16e", 0.4671, 0.125, 0.125], ["N", "16f", 0.125, 0.5099, 0.125], ["N", "32h", 0.0855, 0.3705, 0.4431]], "relaxed_in": "r²SCAN", "starting_structure": "a calculated one from the Materials Project"}, "ground_state": {"method": "r²SCAN", "program": "dft", "energy_above_hull_meV_per_atom": 0, "magnetic_order": "none"}, "notes_on_the_results": {"notes": ["The crystal is so anisotropic that its polycrystal's shear modulus, and what follows from that, is only a rough guide."]}, "run_times": {"this_property": ["r²SCAN relaxation in a fixed cell for the elastic constants, 7 runs (26 atoms, 48 k-points): from 11 s (2 steps) to 26 s (5 steps) on 16 vCPUs (AMD EPYC), summing to 2.6 min."]}}